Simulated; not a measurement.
{"formula": "CsPuSF2", "space_group": "Cmcm", "property": "magnetic ground state among collinear orders", "method": {"name": "r²SCAN", "program": "dft", "known_error": "On compounds of Ce, Yb and the actinides in our tests, it told rightly whether a magnet has a net moment or is an antiferromagnet in 29 of 41, and gave moments to 30 of 43 that have no magnetic order."}, "notes": ["The moments are spins alone, and a site's is that within a sphere whose radius is about 0.4 of its atom's shortest bond.", "The values with spin–orbit coupling rest on a further run, with no atom moved and the spins started along c. All the others leave it out. A small change in an actinide's spin doesn't show that the coupling matters little.", "The polarisation is averaged over about 0.1 eV.", "A partly filled 5f shell has several states in r²SCAN, and a calculation can end in one that is up to 0.1 eV per atom above the lowest, with another gap and another ranking of the magnetic orders.", "The moments on plutonium are the spins alone, without the orbital moment, which opposes the spin and is usually as large or larger. The real moments on plutonium, and their order, may be quite different, or they may vanish. With five 5f electrons plutonium's real moment is about 1 μB at most, and with six it is zero, so a larger spin here doesn't mean a larger real moment.", "r²SCAN can give a metal moments that are too large, or that the real one lacks, and can choose the wrong order."], "caution": "Some of these results are doubtful; see the notes after them.", "values": {"magnetic_order": "ferromagnetic", "kind_of_order_is_decided_in_this_method": false, "net_moment_μB_per_formula_unit": 5.0, "magnetisation_T": 0.47, "site_moments_μB": {"Pu": 4.21, "S": -0.07}, "spin_polarisation_at_fermi_level_percent": 100, "whole_band_gap_of_the_insulating_spin_eV": 3.26, "with_spin_orbit": {"sizes_of_spin_moments_μB": {"Pu": 4.02}, "net_spin_moment_μB_per_formula_unit": 4.84}, "without_it_on_the_same_k_points": {"sizes_of_spin_moments_μB": {"Pu": 4.21}, "net_spin_moment_μB_per_formula_unit": 5.0}, "list_of_orders": [{"order": "spins opposed in none of the Pu–Pu pairs at 4.03 Å, none at 5.70 Å and all at 7.86 Å", "energy_meV_per_magnetic_atom": -0.1}, {"order": "parallel spins", "energy_meV_per_magnetic_atom": 0}, {"order": "spins opposed in 1/4 of the Pu–Pu pairs at 4.03 Å, half at 5.70 Å and none at 7.86 Å", "energy_meV_per_magnetic_atom": 35}, {"order": "spins opposed in 1/4 of the Pu–Pu pairs at 4.03 Å, half at 5.70 Å and all at 7.86 Å", "energy_meV_per_magnetic_atom": 35}, {"order": "spins opposed in half of the Pu–Pu pairs at 4.03 Å, all at 5.70 Å and half at 7.86 Å", "energy_meV_per_magnetic_atom": 45}]}, "structure": {"cell": {"a": 4.033, "b": 15.185, "c": 8.053}, "sites": [["Cs", "4c", 0, 0.2651, 0.25], ["Pu", "4a", 0, 0, 0], ["S", "4c", 0, 0.5151, 0.25], ["F", "8f", 0, 0.1441, 0.5383]], "relaxed_in": "r²SCAN", "starting_structure": "a calculated one from the Alexandria database"}, "ground_state": {"method": "r²SCAN", "program": "dft", "energy_above_hull_meV_per_atom": 38}, "notes_on_the_results": {"notes": ["By their coarse meshes of k-points, the list's energies can be several meV off.", "The magnetic order is undecided, since the lowest states are too close to rank with confidence. One of them has opposed spins and no net moment, and the values are for another. The pairs that S bridges at over 140° are Pu–S–Pu at 5.70 Å (171°).", "This is the lowest state found from ten collinear starts. The list's distances and energies, per Pu, are from rougher runs with fewer k-points, on the structure relaxed from parallel spins. With the full k-points, and relaxed only where that promised a gain, the best other state lies within 0.1 meV per Pu of it. The list leaves out further states, from +47 up.", "It is a half-metal, with its gap in the minority spin. r²SCAN puts the filled 5f levels of plutonium too high and the empty ones too low, which can close a gap, and then makes its magnetic order and spin polarisation unreliable. Such salts are usually insulators, so the real crystal may well have a gap.", "Spin–orbit coupling takes the ground state's density of states at the Fermi level from 0.02 to 0.22 per eV per atom."]}}